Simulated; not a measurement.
{"formula": "Ta7Co6", "space_group": "R-3m", "property": "surface energy and work function", "of": {"face": "(0 0 0 1)", "terminations": ["Ta, with Ta at 0.33 Å and Ta at 0.66 Å beneath it as cut", "3 Co, with Ta at 1.01 Å beneath it as cut"]}, "method": {"name": "r²SCAN on a slab", "program": "dft"}, "notes": ["The cut breaks 56.8 Ta–Co (2.51 to 3.01 Å) and 4.7 Ta–Ta (2.72 Å) bonds per nm², for the two new faces together.", "The slab's two sides differ, so its energy and stress are their means, and any pair of numbers is in the order of the terminations.", "The slab is bare and stoichiometric. A learned potential (PET-OMat) chose its cut and starting positions, from which r²SCAN relaxed it, with its middle held.", "The values leave out spin–orbit coupling.", "The remaining notes are on the crystal's structure and ground state.", "r²SCAN puts the magnetic metals Cr, Fe and Co too low in energy beside many of their compounds, so one that has been made can seem unstable, most of all where that element is among its competing phases."], "caution": "Some of these results are doubtful; see the notes after them.", "structure": {"cell": {"a": 4.94, "c": 26.118}, "sites": [["Ta", "3a", 0, 0, 0], ["Ta", "6c", 0, 0, 0.1658], ["Ta", "6c", 0, 0, 0.346], ["Ta", "6c", 0, 0, 0.4501], ["Co", "18h", 0.1627, 0.8373, 0.7449]], "relaxed_in": "r²SCAN", "starting_structure": "a calculated one from the Materials Project", "slab": {"atoms": 26, "thickness_A": 17.4, "surface_cell": {"a": 4.91, "b": 4.95, "gamma": 119.7}}}, "values": {"mean_surface_energy_J_per_m2": null, "work_function_eV": null}, "ground_state": {"method": "r²SCAN", "program": "dft", "energy_above_hull_meV_per_atom": 51, "magnetic_order": "ferrimagnetic", "kind_of_order_is_decided_in_this_method": false}, "notes_on_the_results": {"notes": ["The slab, or the cell that it's set against, may not have kept the crystal's state of spins and orbitals. So its figures are unreliable, and none is given as a value.", "The remaining notes are on the crystal's structure and ground state.", "The magnetic order is undecided, since the lowest states are too close to rank with confidence. DFT often gives a metal weak moments that the real one lacks, so this one's may not be real.", "In its magnetic order, a distortion strains the crystal by up to 0.6%, which is averaged out in the structure that is given."], "on_the_method": {"known_error": "None applies, since it gives no value."}}, "run_times": {"this_property": ["The learned potential PET-OMat, first guess at the structure, which DFT may not use (13 atoms): 10 s on 4 vCPUs (AMD EPYC).", "The learned potential PET-OMat, screening and relaxations of candidate slabs, 3 runs (at most 96 atoms): from 88 s (1 face) to 4.0 min (13 faces) on 16 vCPUs (AMD EPYC), summing to 7.6 min.", "r²SCAN relaxation in a fixed cell, with its SCF unconverged, 7 runs (spin-polarised, cell with vacuum): from 15 min (39 atoms, 32 k-points) to 7.7 h (78 atoms, 16 k-points) on 16 vCPUs (AMD EPYC), summing to 21 h.", "r²SCAN relaxation in a fixed cell (26 atoms, 64 k-points, spin-polarised, cell with vacuum, 5 steps): 52 min on 32 vCPUs (AMD EPYC).", "r²SCAN single point, 2 runs (spin-polarised): 1.9 min (13 atoms, 968 k-points) and 2.7 min (26 atoms, 121 k-points, cell with vacuum) on 16 vCPUs (AMD EPYC).", "r²SCAN relaxation in a fixed cell, unfinished, 2 runs (39 atoms, 32 k-points, spin-polarised, cell with vacuum): 5.0 h each on 32 vCPUs (AMD EPYC).", "r²SCAN relaxation in a fixed cell, out of memory, 2 runs (78 atoms, 16 k-points, spin-polarised, cell with vacuum): 3 to 5 s each on 32 vCPUs (AMD EPYC).", "Together these used 692 vCPU-hours.", "These runs were for 5 cuts of its faces together."]}}